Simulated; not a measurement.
{"formula": "Ag3In", "space_group": "Pmmn", "property": "Bader charges", "method": {"name": "r²SCAN, with Bader's analysis of the density", "program": "our DFT code", "known_error": "In our tests on over 100 crystals, our DFT code's and VASP's mean charges of an element differed by 0.01 e in the median, and by about 0.3 e at most, in perchlorates, where our DFT code's match a calculation with all the electrons."}, "notes": ["A Bader charge is not an oxidation state: in a salt it's usually smaller, and in an alloy it also counts how the atoms share the space.", "Our own script averages the atoms' charges, and gives any maximum of the density on a bond between two like atoms of a non-metal or metalloid to those atoms.", "Electrons between the atoms, as in an electride, count as an atom's unless the density has a maximum there."], "values": {"mean_charges_e": {"Ag": -0.14, "In": 0.43}, "mean_basin_volumes_Å3": {"Ag": 18.3, "In": 18.5}}, "structure": {"origin_choice": 2, "cell": {"a": 4.81, "b": 5.97, "c": 5.107}, "sites": [["Ag", "2a", 0.25, 0.25, 0.1719], ["Ag", "4e", 0.25, 0.0006, 0.6668], ["In", "2b", 0.25, 0.75, 0.1704]], "relaxed_in": "r²SCAN", "starting_structure": "a calculated one from the Alexandria database"}, "ground_state": {"method": "r²SCAN", "program": "our DFT code", "energy_above_hull_meV_per_atom": 0, "magnetic_order": "none"}, "run_times": {"this_property": ["Our DFT code, r²SCAN single point with Bader charges (8 atoms, 588 k-points): 25 s on 4 vCPUs (AMD EPYC)."]}}